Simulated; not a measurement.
{"formula": "K8Rh3O8", "space_group": "C2/m", "property": "relaxed structure and formation energy", "method": {"name": "r²SCAN", "program": "dft", "known_error": "On oxides and halides in our tests, it missed measured formation enthalpies by 0.07 eV per atom and volumes by 1% on average. Its competing phases and elements may have used any of our builds. Put on one zero, their energies agreed within 0.13 meV per atom in nine of ten, but about one magnetic run in fifty ended in another state."}, "notes": ["A learned potential took the relaxation's first steps, and DFT finished it. No distortion of lower symmetry was looked for, except any that an order of spins or orbitals brings, so the crystal may be unstable against one.", "The hull is built from a list of measured and predicted phases of these elements, in the same method. Most of those were relaxed by a learned potential and then loosely by DFT, which in a few left the potential's cell as it was.", "In our tests the cohesive energies of 22 transition metals missed by 0.4 eV per atom on average, and a compound carries its elements' errors in proportion.", "The states at the Fermi level are averaged over about 0.1 eV.", "A label such as K1 counts that element's sites, in the structure's order.", "The formation energy is relative to bcc K, fcc Rh and O₂ molecules.", "Our list of phases has no other structure of this formula, so none was compared.", "Without a U, r²SCAN can turn an insulating oxide or halide with moments into a metal.", "The calculation leaves out spin–orbit coupling, which is strong on Rh, and can change or remove the moments, and with them the order and any gap.", "r²SCAN can give a metal moments that are too large, or that the real one lacks, and can choose the wrong order."], "caution": "Some of these results are doubtful; see the notes after them.", "values": {"formation_energy_eV_per_atom": -1.2, "energy_above_hull_meV_per_atom": 60, "cohesive_energy_eV_per_atom": 3.61, "band_gap_eV": 0.0, "states_at_fermi_level_per_eV_per_atom": 0.64, "unenhanced_sommerfeld_coefficient_mJ_per_K2_per_mol_of_atoms": 1.51, "density_g_per_cm3": 3.15, "volume_Å3_per_atom": 20.77, "magnetic_order": "ferromagnetic", "kind_of_order_is_decided_in_this_method": false, "net_moment_μB_per_formula_unit": 1.0, "dimensions_of_bonding": 3, "is_polar": false, "nearest_neighbours_Å": {"Rh–O": 1.81, "K–O": 2.65}, "neighbours": {"K1": "5 O (4 at 2.65 to 2.83 and 1 at 3.28 Å) [KO₅ square pyramid]", "K2, K3 and K4": "5 O at 2.67 to 2.99 Å", "Rh1": "2 O at 1.84 Å (180° apart)", "Rh2": "3 O (2 at 1.81 and 1 at 1.84 Å) [RhO₃ trigonal plane]", "O1": "1 Rh at 1.84 Å and 5 K (4 at 2.65 to 2.73 and 1 at 3.28 Å)", "O2, O3 and O4": "1 Rh at 1.81 to 1.84 Å and 5 K at 2.69 to 2.99 Å"}, "shortest_distances_of_other_pairs_Å": {"K–Rh": 3.31, "K–K": 3.65}, "lowest_mixture_of_other_formulas": [{"formula": "K4RhO4", "space_group": "C2/m", "share_of_atoms": 0.947, "formation_energy_eV_per_atom": -1.33, "structure_is_by_analogy": true}, {"formula": "Rh", "share_of_atoms": 0.053}], "energy_above_that_mixture_meV_per_atom": 60}, "structure": {"cell": {"a": 19.46, "b": 5.436, "c": 7.775, "beta": 106.3}, "sites": [["K", "4i", 0.1008, 0, 0.4619], ["K", "4i", 0.1643, 0, 0.9557], ["K", "4i", 0.3053, 0, 0.7183], ["K", "4i", 0.4775, 0, 0.2518], ["Rh", "2a", 0, 0, 0], ["Rh", "4i", 0.311, 0, 0.2972], ["O", "4i", 0.0243, 0, 0.7873], ["O", "4i", 0.2229, 0, 0.3312], ["O", "4i", 0.3233, 0, 0.0746], ["O", "4i", 0.3917, 0, 0.4889]], "relaxed_in": "r²SCAN", "before_relaxation": {"source": "a calculated one from the Alexandria database", "space_group": "C2/m", "cell": {"a": 19.985, "b": 5.507, "c": 7.977, "beta": 107.14}, "sites": [["K", "4i", 0.1035, 0, 0.4501], ["K", "4i", 0.1634, 0, 0.9549], ["K", "4i", 0.303, 0, 0.7162], ["K", "4i", 0.4766, 0, 0.2497], ["Rh", "2a", 0, 0, 0], ["Rh", "4i", 0.3124, 0, 0.2975], ["O", "4i", 0.0226, 0, 0.7899], ["O", "4i", 0.2238, 0, 0.3242], ["O", "4i", 0.3245, 0, 0.0773], ["O", "4i", 0.3911, 0, 0.4936]]}}, "notes_on_the_results": {"notes": ["The magnetic order is undecided, since the lowest states are too close to rank with confidence."]}, "run_times": {"relaxation_and_ground_state": ["The learned potential PET-MAD, first guess at the structure, which DFT may not use (19 atoms): 14 s on 4 vCPUs (AMD EPYC).", "r²SCAN single point (19 atoms, 24 k-points, spin-polarised): 18 s on 4 vCPUs (AMD EPYC).", "r²SCAN single point, 16 runs: from 12 s (19 atoms, 98 k-points, spin-polarised, light settings) to 4.7 min (38 atoms, 50 k-points, spin-polarised, light settings) on 16 vCPUs, summing to 19 min.", "r²SCAN relaxation (19 atoms, 135 k-points, spin-polarised, 6 steps): 75 s on 16 vCPUs (Intel Xeon).", "r²SCAN single point with band energies, 2 runs (19 atoms, 240 k-points, spin-polarised): 66 s (bands at 10 k-points) and 2.3 min (bands at 164 k-points) on 16 vCPUs (Intel Xeon).", "Together these used 6.3 vCPU-hours."]}}